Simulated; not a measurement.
{"formula": "KAsP2O8", "space_group": "P-3", "property": "refractive index and optical absorption", "method": {"name": "r²SCAN by independent particles, moved to HSE06's gap, without excitons, local fields, phonons or spin–orbit coupling", "program": "dft", "known_error": "In our tests on 54 crystals with direct gaps over 1.2 eV, it missed the refractive index measured below the gap by 3% on average, while Abbe numbers were about a quarter too high, and absorption near the edge was often only half the measured."}, "notes": ["Coordinates of k are in the reciprocal axes of the conventional cell.", "The remaining notes are on the crystal's structure and ground state.", "The gap in r²SCAN is typically 20 to 30% too narrow, by our tests."], "values": {"refractive_index_at_long_wavelengths": 1.63, "electronic_permittivity": 2.67, "refractive_index_at_589_nm": 1.65, "refractive_index_at_589_nm_by_polarisation": {"across c": 1.63, "along c": 1.68}, "birefringence_at_long_wavelengths": 0.045, "birefringence_at_589_nm": 0.051, "abbe_number": 56, "onset_of_direct_absorption_at_1_per_μm_eV": 5.79, "onset_above_band_gap_eV": 0.3, "onset_of_direct_absorption_at_10_per_μm_eV": 5.93, "direct_absorption_at_589_nm_per_μm": 0, "efficiency_of_an_ideal_solar_cell_0.5_μm_thick_by_direct_absorption_percent": 0.0}, "structure": {"cell": {"a": 4.624, "c": 8.46}, "sites": [["K", "1a", 0, 0, 0], ["As", "1b", 0, 0, 0.5], ["P", "2d", "1/3", "2/3", 0.3054], ["O", "2d", "1/3", "2/3", 0.1308], ["O", "6g", 0.0402, 0.3335, 0.3725]], "relaxed_in": "r²SCAN", "starting_structure": "a calculated one from the Open Quantum Materials Database"}, "ground_state": {"method": "r²SCAN", "program": "dft", "energy_above_hull_meV_per_atom": 0, "magnetic_order": "none"}, "notes_on_the_results": {"notes": ["Every transition is moved up by 1.26 eV, which makes the least direct gap 5.65 eV, as in HSE06. The band gap in HSE06 is 5.48 eV, and without phonons nothing is absorbed between the two.", "The transition across r²SCAN's least direct gap, at a point near k = (0, 0, 0.2), is weak: its Kane energy 2|p|²/m is 0.04 eV, as a mean over polarisations (0.06 across c and 0.00 along c). That is summed over the 2 transitions within about 0.03 eV of the lowest. The first transition at that point whose mean Kane energy is 1 eV or more lies 1.35 eV higher.", "Some polarisation reaches 1 per μm at 5.74 eV, and at 5.90 eV all of them do, a spread of 0.17 eV. By axis, it is first reached at 5.90 eV across c and 5.74 eV along c.", "Up to 13 eV, the mean ε₂, smoothed by 0.1 eV, has 7 peaks, of which the lowest in energy and the most prominent are 2.3 at 6.1 eV, 1.3 at 7.0 eV, 2.6 at 10.4 eV and 3.3 at 12.7 eV.", "The onsets share the error of HSE06's gap. In our tests on crystals other than halides to which it gave 4 to 6 eV, HSE06 missed 14 measured band gaps by 0.4 eV on average, nearly always too narrow, and 28 edges of absorption by as much, either way."]}, "run_times": {"this_property": ["HSE06 single point with band energies (12 atoms, 36 k-points, bands at 5 k-points): 11 s on 16 vCPUs (Intel Xeon).", "r²SCAN single point with independent-particle optics (12 atoms, 150 k-points, 75-point k-mesh for the optics, 76 bands, k·p interpolation between the k-points): 16 s on 4 vCPUs (AMD EPYC).", "r²SCAN single point with independent-particle optics (12 atoms, 150 k-points, 1 k-point for the optics, 21 empty bands): 8 s on 4 vCPUs (AMD EPYC).", "Together these used 4.5 vCPU-minutes."]}}